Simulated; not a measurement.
{"formula": "KReO4", "space_group": "I4_1/a", "property": "surface energy and band edges", "of": {"face": "(1 1 0)", "termination": "O, with O at 1.00 Å beneath it as cut"}, "method": {"name": "r²SCAN on a slab, with HSE06 for the band edges that are marked so", "program": "dft", "known_error": "In our tests on ten faces, ionisation energies were on average 0.4 eV off in HSE06 and 0.8 in r²SCAN, and up to 1.1 and 1.7 too low (MgO), and seven faces' affinities 0.3 and 0.4 eV off on average, and up to 0.9 and 1.2; the surface energy is untested."}, "notes": ["The band edges are the crystal's own, and leave out the face's states in the gap.", "The cut isn't flat, but goes round some atoms.", "The cut breaks 15.9 K–O (2.77 to 2.86 Å) bonds per nm², for the two new faces together.", "The slab is bare and stoichiometric. A learned potential (PET-OMat) chose its cut and starting positions, from which r²SCAN relaxed it, with its middle held. A reconstruction may have been missed.", "The values leave out spin–orbit coupling.", "The remaining notes are on the crystal's structure and ground state.", "The gap in r²SCAN is typically 20 to 30% too narrow, by our tests."], "structure": {"origin_choice": 2, "cell": {"a": 5.699, "c": 12.495}, "sites": [["K", "4a", 0, 0.25, 0.125], ["Re", "4b", 0, 0.25, 0.625], ["O", "16f", 0.1244, 0.0336, 0.7039]], "relaxed_in": "r²SCAN", "starting_structure": "a measured one from the Crystallography Open Database", "slab": {"atoms": 60, "thickness_A": 20.1, "surface_cell": {"a": 7.43, "b": 7.43, "gamma": 114.4}}}, "values": {"surface_energy_J_per_m2": 0.26, "ionisation_energy_eV": 8.07, "electron_affinity_eV": 3.48, "ionisation_energy_hse06_eV": 8.85, "electron_affinity_hse06_eV": 3.17, "gap_at_face_eV": 4.32, "filled_surface_states_above_valence_top_eV": 0.27, "tensile_surface_stress_averaged_over_directions_N_per_m": 0.2, "outer_atoms_move_out_from_slab_middle_A": {"O": -0.07}}, "ground_state": {"method": "r²SCAN", "program": "dft", "energy_above_hull_meV_per_atom": 0, "magnetic_order": "none"}, "notes_on_the_results": {"notes": ["The remaining notes are on the crystal's structure and ground state.", "An estimate puts this formula's other structure higher. It rests on a stored DFT result in the DFT code's r²SCAN+rVV10, shifted by a fit to the scale of the DFT code's r²SCAN. Only the shift depends on a structure that a learned potential relaxed."]}, "run_times": {"this_property": ["The learned potential PET-OMat, first guess at the structure, which DFT may not use (12 atoms): 11 s on 4 vCPUs (AMD EPYC).", "The learned potential PET-OMat, screening and relaxations of candidate slabs, 3 runs (at most 128 atoms): from 2.3 min (1 face) to 12 min (15 faces) on 16 vCPUs (AMD EPYC), summing to 16 min.", "r²SCAN relaxation in a fixed cell, 8 runs (9 k-points, cell with vacuum): from 9 s (24 atoms, 6 steps) to 22 s (60 atoms, 6 steps) on 16 vCPUs (AMD EPYC), summing to 1.8 min.", "r²SCAN single point, 9 runs: from 9 s (12 atoms, 4×4×4 k-mesh) to 55 s (36 atoms, 4 k-points, cell with vacuum) on 4 vCPUs, summing to 4.3 min.", "r²SCAN single point, 6 runs (cell with vacuum): from 10 s (36 atoms, 9 k-points) to 16 s (36 atoms, 12 k-points) on 16 vCPUs, summing to 79 s.", "r²SCAN single point with band energies, 4 runs (cell with vacuum): from 27 s (36 atoms, 16 k-points, bands at 38 k-points) to 30 s (60 atoms, 9 k-points, bands at 20 k-points) on 16 vCPUs (AMD EPYC), summing to 1.9 min.", "r²SCAN single point with band energies (12 atoms, 32 k-points, bands at 1 k-point): 8 s on 4 vCPUs (Intel Xeon).", "HSE06 single point, 5 runs: from 6 s (12 atoms, 32 k-points) to 22 s (36 atoms, 4 k-points, cell with vacuum) on 16 vCPUs (AMD EPYC), summing to 85 s.", "Together these used 6.4 vCPU-hours.", "These runs were for 4 cuts of its faces together."]}}